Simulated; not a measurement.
{"formula": "Ba5Ga4", "space_group": "C2/m", "property": "Bader charges", "method": {"name": "r²SCAN, with Bader's analysis of the density", "program": "our DFT code", "known_error": "In our tests on over 100 crystals, our DFT code's and VASP's mean charges of an element differed by 0.01 e in the median, and by about 0.3 e at most, in perchlorates, where our DFT code's match a calculation with all the electrons."}, "notes": ["Sites are numbered by element in the order of the structure's list, and are given only where an element's atoms differ by 0.05 e or more.", "A Bader charge is not an oxidation state: in a salt it's usually smaller, and in an alloy it also counts how the atoms share the space.", "Our own script averages the atoms' charges, and gives any maximum of the density on a bond between two like atoms of a non-metal or metalloid to those atoms.", "Electrons between the atoms, as in an electride, count as an atom's unless the density has a maximum there."], "caution": "The crystal's structure or ground state is in some doubt; see the notes after the results.", "values": {"mean_charges_e": {"Ba": 0.96, "Ga": -1.2}, "charges_of_unlike_sites_e": {"Ga1": -1.31, "Ga2": -1.1}, "mean_basin_volumes_Å3": {"Ba": 33.6, "Ga": 37.2}}, "structure": {"cell": {"a": 10.054, "b": 5.892, "c": 11.202, "beta": 107.37}, "sites": [["Ba", "2a", 0, 0, 0], ["Ba", "4i", 0.1379, 0, 0.3984], ["Ba", "4i", 0.2728, 0, 0.8166], ["Ga", "4i", 0.3805, 0, 0.1512], ["Ga", "4i", 0.4714, 0, 0.3842]], "relaxed_in": "r²SCAN", "starting_structure": "a calculated one from the Alexandria database"}, "ground_state": {"method": "r²SCAN", "program": "our DFT code", "energy_above_hull_meV_per_atom": 26, "magnetic_order": "ferromagnetic", "kind_of_order_is_decided_in_this_method": false}, "notes_on_the_results": {"notes": ["The remaining notes are on the crystal's structure and ground state.", "The magnetic order is undecided, since no order with opposed spins was tried. DFT often gives a metal weak moments that the real one lacks, so this one's may not be real."]}, "run_times": {"this_property": ["Our DFT code, r²SCAN single point with Bader charges (9 atoms, 288 k-points, spin-polarised): 55 s on 16 vCPUs (AMD EPYC)."]}}